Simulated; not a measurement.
{"formula": "MgFeSn2O6", "space_group": "P1", "property": "relaxed structure and formation energy", "method": {"name": "r²SCAN+U (U = 2.5 eV on Fe)", "program": "dft", "known_error": "On oxides and halides with a U in our tests, it missed measured formation enthalpies by 0.03 eV per atom and volumes by 1% on average. Its competing phases and elements may have used any of our builds. Put on one zero, their energies agreed within 0.13 meV per atom in nine of ten, but about one magnetic run in fifty ended in another state."}, "notes": ["A learned potential took the relaxation's first steps, and DFT finished it. No distortion of lower symmetry was looked for, except any that an order of spins or orbitals brings, so the crystal may be unstable against one.", "The values with spin–orbit coupling rest on a further run, with no atom moved and the spins started along c. All the others leave it out.", "The hull is built from a list of measured and predicted phases of these elements, in the same method. Most of those were relaxed by a learned potential and then loosely by DFT, which in a few left the potential's cell as it was.", "The energies of the metals with a U, and of O₂, F₂ and Cl₂, each have a shift that is fitted to measured formation enthalpies.", "A label such as Sn1 counts that element's sites, in the structure's order.", "The formation energy is relative to hcp Mg, Fe's fitted energy, grey Sn and O₂'s fitted energy.", "Our list of phases has no other structure of this formula, so none was compared.", "Its gap is called direct or indirect in the zone of the magnetic cell, which is twice as large as the crystal's primitive cell and folds its bands.", "In our tests on oxides, the gap in r²SCAN with a U missed measured ones by 0.5 eV on average, and was about as often too wide as too narrow.", "r²SCAN+U can choose the wrong magnetic order, or give one to a crystal that really has none.", "With a U, an order of the d orbitals can distort a crystal far more than it really does."], "caution": "Some of these results are doubtful; see the notes after them.", "structure": {"cell": {"a": 5.282, "b": 5.307, "c": 5.604, "alpha": 91.1, "beta": 117.22, "gamma": 119.67}, "sites": [["Mg", "1a", 0, 0, 0], ["Fe", "1a", 0.4304, 0.7117, 0.1499], ["Sn", "1a", 0.0122, 0.502, 0.5197], ["Sn", "1a", 0.4173, 0.2048, 0.6265], ["O", "1a", 0.203, 0.794, 0.3222], ["O", "1a", 0.2095, 0.9077, 0.8096], ["O", "1a", 0.509, 0.5988, 0.818], ["O", "1a", 0.5222, 0.3908, 0.3256], ["O", "1a", 0.8978, 0.294, 0.8095], ["O", "1a", 0.9319, 0.1187, 0.3252]], "relaxed_in": "r²SCAN+U (U = 2.5 eV on Fe)", "before_relaxation": {"source": "a calculated one, made by putting other elements into a structure from the Materials Project or the Crystallography Open Database and relaxing it with the learned potential PET-OMat", "space_group": "R3", "cell": {"a": 5.369, "c": 14.36}, "sites": [["Mg", "3a", 0, 0, 0], ["Fe", "3a", 0, 0, 0.2836], ["Sn", "3a", 0, 0, 0.494], ["Sn", "3a", 0, 0, 0.7909], ["O", "9b", 0.0033, 0.6981, 0.3954], ["O", "9b", 0.0429, 0.3627, 0.5589]]}}, "values": {"formation_energy_eV_per_atom": -2.064, "energy_above_hull_meV_per_atom": 19, "band_gap_eV": 1.17, "gap_is_direct": true, "least_direct_gap_eV": 1.17, "density_g_per_cm3": 5.97, "volume_Å3_per_atom": 11.51, "magnetic_order": "antiferromagnetic", "kind_of_order_is_decided_in_this_method": true, "net_moment_μB_per_formula_unit": 0.0, "formation_energy_with_spin_orbit_eV_per_atom": -2.059, "band_gap_with_spin_orbit_eV": 1.18, "dimensions_of_bonding": 3, "is_polar": true, "nearest_neighbours_Å": {"Fe–O": 2.03, "Sn–O": 2.03, "Mg–O": 2.05}, "neighbours": {"Mg": "6 O at 2.05 to 2.25 Å [MgO₆ octahedron, angles 76 to 104°]", "Fe": "6 O at 2.03 to 2.31 Å [FeO₆ octahedron, uneven bonds, angles 76 to 107°]", "Sn1 and Sn2": "6 O at 2.03 to 2.14 Å [SnO₆ octahedron, angles 79 to 103°]", "O1, O3, O4 and O6": "1 Fe at 2.03 to 2.21 Å, 2 Sn at 2.03 to 2.14 Å and 1 Mg at 2.08 to 2.25 Å", "O2 and O5": "2 Sn at 2.03 to 2.13 Å, 1 Mg at 2.05 to 2.06 Å and 1 Fe at 2.29 to 2.31 Å"}, "shortest_distances_of_other_pairs_Å": {"Mg–Sn": 2.96, "Fe–Sn": 2.98, "Sn–Sn": 3.09, "Mg–Fe": 3.13}, "lowest_mixture_of_other_formulas": [{"formula": "SnO2", "space_group": "P4_2/mnm", "share_of_atoms": 0.45, "formation_energy_eV_per_atom": -1.968, "structure_is_from": "the Materials Project"}, {"formula": "Mg2SnO4", "space_group": "P4_122", "share_of_atoms": 0.35, "formation_energy_eV_per_atom": -2.595, "structure_is_from": "Alexandria"}, {"formula": "Fe3O4", "space_group": "Imma", "share_of_atoms": 0.175, "formation_energy_eV_per_atom": -1.65, "structure_is_from": "the Materials Project"}, {"formula": "Fe", "share_of_atoms": 0.025}], "energy_above_that_mixture_meV_per_atom": 19}, "notes_on_the_results": {"notes": ["The lowest orders that were compared lie within 1 meV per magnetic atom of each other, so in this method the crystal would order only below about 10 K, if at all, unless other pairs of spins couple more strongly.", "The crystal's relaxation began in space group R3 with 10 atoms in the primitive cell, and didn't keep that symmetry.", "Through its 6 O, Mg shares a face with 1 Sn, edges with 3 Fe, and corners with 9 Sn. Through its 6 O, Fe shares a face with 1 Sn, edges with 3 Mg, and corners with 9 Sn. Through its 6 O, Sn1 shares a face with 1 Fe, edges with 3 Sn, and corners with 6 Mg and 3 Fe. Through its 6 O, Sn2 shares a face with 1 Mg, edges with 3 Sn, and corners with 3 Mg and 6 Fe.", "The lowest calculated mixture of competing phases rests on the fitted energy of Fe, with which that metal's compounds are usually off by 0.1 eV for each of its atoms, and seldom by over 0.3. Alloys and other metal-rich compounds of Fe are left out in r²SCAN+U, and one of them might lower the mixture.", "Occupations of the d shells' natural orbitals, out of 1 for each spin, with U = 2.5 eV on Fe: Fe, majority 1.00 × 3, 0.99 × 2 and minority 0.99, 0.12, 0.08, 0.03 × 2.", "The electrons with a U may settle in several states, and this is the lowest that a search found in this cell. The orbitals with a U have less symmetry than the starting structure, and the atoms were free to follow."]}, "run_times": {"relaxation_and_ground_state": ["r²SCAN+U single point (10 atoms, 98 k-points, spin-polarised): 45 s on 4 vCPUs (Intel Xeon Platinum 8259CL).", "r²SCAN+U search for the lowest filling of the orbitals, 2 runs (10 atoms, spin-polarised, light settings): 29 s (3×3×3 k-mesh) and 2.3 min (25 k-points) on 4 vCPUs.", "r²SCAN+U search for the lowest filling of the orbitals (20 atoms, 12 k-points, spin-polarised, light settings): 10 s on one H100 GPU.", "r²SCAN+U single point, 18 runs: from 9 s (10 atoms, 60 k-points, light settings) to 69 s (10 atoms, 100 k-points, spin-polarised) on 4 vCPUs, summing to 8.8 min.", "r²SCAN+U single point, 2 runs (spin-polarised): 9 s (20 atoms, 24 k-points, light settings) and 12 s (10 atoms, 100 k-points) on 16 vCPUs (AMD EPYC).", "r²SCAN+U single point (20 atoms, 24 k-points, spin-polarised, light settings): 3 s on one H100 GPU.", "r²SCAN+U relaxation, 3 runs (10 atoms, spin-polarised): from 1.8 min (180 k-points, 5 steps) to 5.4 min (196 k-points, 12 steps) on 4 vCPUs, summing to 11 min.", "r²SCAN+U relaxation (10 atoms, 7×7×7 k-mesh, spin-polarised, 2 steps): 5 s on one H100 GPU.", "r²SCAN+U relaxation, 2 runs (spin-polarised, 2 steps): 65 s (10 atoms, 392 k-points) and 82 s (20 atoms, 196 k-points) on 16 vCPUs (Intel Xeon).", "r²SCAN+U single point with band energies, 2 runs (20 atoms, 196 k-points, spin-polarised): 4 s (bands at 22 k-points) and 5 s (bands at 133 k-points) on one H100 GPU.", "r²SCAN+U single point with band energies (20 atoms, 32 k-points, bands at 14 k-points, spin-polarised): 34 s on 4 vCPUs (Intel Xeon 6975P-C).", "r²SCAN+U+SOC single point with band energies (20 atoms, 32 k-points, bands at 14 k-points): 86 s on 16 vCPUs (AMD EPYC).", "Together these used 2.7 vCPU-hours and 29 s of an H100."]}}